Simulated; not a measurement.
{"formula": "KYbAsS4", "space_group": "P2_1/m", "property": "magnetic ground state among collinear orders", "method": {"name": "r²SCAN+rVV10", "program": "dft", "known_error": "On compounds of Ce, Yb and the actinides in our tests, it told rightly whether a magnet has a net moment or is an antiferromagnet in 29 of 41, and gave moments to 30 of 43 that have no magnetic order. Its competing phases and elements may have used any of our builds. Put on one zero, their energies agreed within 0.13 meV per atom in nine of ten, but about one magnetic run in fifty ended in another state."}, "notes": ["The moments are spins alone, and a site's is that within a sphere whose radius is about 0.4 of its atom's shortest bond.", "The values with spin–orbit coupling rest on a further run, with no atom moved and the spins started along c. All the others leave it out.", "r²SCAN binds trivalent Yb too weakly, by about 0.6 eV for each Yb atom beyond its usual error, and divalent YbCl₂ by 0.4, in our tests against measurement.", "r²SCAN puts ytterbium's filled 4f states too high, so the real gap may be much wider than r²SCAN's."], "caution": "Some of these results are doubtful; see the notes after them.", "values": {"magnetic_order": "antiferromagnetic", "kind_of_order_is_decided_in_this_method": false, "net_moment_μB_per_formula_unit": 0.0, "site_moments_μB": {"Yb": [0.21, -0.21]}, "with_spin_orbit": {"sizes_of_spin_moments_μB": {"Yb": 0.15}}, "without_it_on_the_same_k_points": {"sizes_of_spin_moments_μB": {"Yb": 0.21}}, "list_of_orders": [{"order": "the ground state's order (spins opposed in half of the Yb–Yb pairs at 4.36 Å, half at 5.13 Å, all at 6.53 Å, all at 6.62 Å and half at 8.07 Å)", "energy_meV_per_magnetic_atom": -3.4}, {"order": "spins opposed in half of the Yb–Yb pairs at 4.36 Å, half at 5.13 Å, none at 6.53 Å, all at 6.62 Å and half at 8.07 Å", "energy_meV_per_magnetic_atom": -3.0}, {"order": "spins opposed in all of the Yb–Yb pairs at 4.36 Å, all at 5.13 Å, none at 6.53 Å, none at 6.62 Å and all at 8.07 Å", "energy_meV_per_magnetic_atom": -1.0}, {"order": "spins opposed in none of the Yb–Yb pairs at 4.36 Å, all at 5.13 Å, all at 6.53 Å, none at 6.62 Å and none at 8.07 Å", "energy_meV_per_magnetic_atom": -1.0}, {"order": "parallel spins", "energy_meV_per_magnetic_atom": 0}]}, "structure": {"cell": {"a": 6.527, "b": 6.624, "c": 8.507, "beta": 107.67}, "sites": [["K", "2e", 0.2418, 0.25, 0.4383], ["Yb", "2e", 0.2716, 0.25, 0.9473], ["As", "2e", 0.7181, 0.25, 0.8191], ["S", "2e", 0.9224, 0.25, 0.0746], ["S", "2e", 0.9188, 0.25, 0.6562], ["S", "4f", 0.5035, 0.0088, 0.2197]], "relaxed_in": "r²SCAN+rVV10", "starting_structure": "a calculated one from the Open Quantum Materials Database"}, "ground_state": {"method": "r²SCAN+rVV10", "program": "dft", "energy_above_hull_meV_per_atom": 53}, "notes_on_the_results": {"notes": ["By their coarse meshes of k-points, the list's energies can be several meV off.", "The magnetic order is undecided, since the lowest states are too close to rank with confidence. The values are for one of them. Spins are opposed in half of the Yb–Yb pairs at 4.36 Å and in half at 5.13 Å. The spins form alternating (110) layers, 4.5 Å apart. DFT often gives a metal weak moments that the real one lacks, so this one's may not be real.", "This is the lowest state found from 11 collinear starts. The list's distances and energies, per Yb, are from rougher runs with fewer k-points, on the structure relaxed from parallel spins. With the full k-points, and relaxed only where that promised a gain, this state lies 3.2 meV per Yb below parallel spins. Relaxing this order promised next to no gain, so its structure is the one to which the parallel start relaxed. The list leaves out further states, from −1.0 up.", "Its moment on Yb probably comes from its 4f states lying too high, since divalent Yb has none."]}}